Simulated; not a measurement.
{"formula": "La2NiRhBi4", "space_group": "P-4m2", "property": "orbital make-up of the electronic states", "method": {"name": "r²SCAN+rVV10, with Löwdin's projections of the states", "program": "our DFT code", "known_error": "In our tests on 61 crystals, our DFT code and VASP agreed within 0.05 eV on a centre and 1 point on a share nine times in ten, but another choice of orbitals often changes a share by 10 to 60% of itself, and typically moves a centre by 0.1 eV, or by 0.3 for an early metal's d and 0.7 for a metal's p."}, "notes": ["Our DFT code projects the states on free atoms' orbitals, made orthogonal by Löwdin's method, and our own script averages over energy, so counts and shares are approximate.", "A shell's centre is the mean energy of the middle 80% of its filled states, over all its element's atoms, and its marks are the means around their 10% and 90% points. Its count includes its share of the bonds, so a formally empty shell has one too.", "Energies are from the Fermi level, and states are counted down to −12 eV, or −17 for La 5d, Bi 6s and Bi 6p. A shell may have gaps between its marks, so its centre is a mean and needn't be a level. Weight in a distant band can pull a mark far out, and the centre too.", "Densities of states are of both spins, and are converged to about 5%, except beside narrow peaks and in dips. Those at the Fermi level are averaged over about 0.1 eV, so beside a steep edge they take in its tail.", "The rest of the states lies in shells that aren't named, such as most elements' outer s, or in no orbital, as between the atoms. Most metals' empty p shells aren't projected on, so their neighbours' counts and shares take in part of that weight.", "The d shell of La is wide enough to take in part of the neighbours' states, so its weight in the filled states and at the Fermi level can be too high.", "The f shell of La is empty in the free atom, so its count is mixed in from other states, and its weight in the filled states and at the Fermi level depends much on the projection.", "These states are calculated without spin–orbit coupling, which would split Bi 6p."], "structure": {"cell": {"a": 4.606, "c": 9.93}, "sites": [["La", "2g", 0, 0.5, 0.233], ["Ni", "1a", 0, 0, 0], ["Rh", "1b", 0.5, 0.5, 0], ["Bi", "1c", 0.5, 0.5, 0.5], ["Bi", "1d", 0, 0, 0.5], ["Bi", "2g", 0, 0.5, 0.8588]], "relaxed_in": "r²SCAN+rVV10", "starting_structure": "a calculated one from the Open Quantum Materials Database"}, "values": {"filled_shells": {"La 5d": {"electrons_per_atom": 2.2, "centre_eV": null, "lower_mark_eV": null, "upper_mark_eV": -0.4}, "La 4f": {"electrons_per_atom": 0.2, "centre_eV": -1.65, "lower_mark_eV": -4.5, "upper_mark_eV": -0.2}, "Ni 3d": {"electrons_per_atom": 9.0, "centre_eV": -1.57, "lower_mark_eV": -2.7, "upper_mark_eV": -0.5}, "Rh 4d": {"electrons_per_atom": 8.5, "centre_eV": -2.33, "lower_mark_eV": -3.9, "upper_mark_eV": -0.7}, "Bi 6s": {"electrons_per_atom": 1.7, "centre_eV": -11.04, "lower_mark_eV": -11.9, "upper_mark_eV": -7.3}, "Bi 6p": {"electrons_per_atom": 3.3, "centre_eV": -2.78, "lower_mark_eV": -4.7, "upper_mark_eV": -0.8}}, "states_at_the_fermi_level_per_eV_per_atom": 0.73, "mean_states_per_eV_per_atom_in_ranges_from_the_fermi_level": {"−1.5 to 0 eV": 0.94, "−0.3 to 0 eV": 0.67, "0 to 0.3 eV": 0.69, "0 to 1.5 eV": 0.44}, "shares_at_the_fermi_level_percent": {"Bi 6p": 32, "La 5d": 21, "Ni 3d": 19, "Rh 4d": 19, "La 4f": 4, "Bi 6s": 2, "the rest": 3}, "states_at_the_fermi_level_per_eV_per_atom_of_its_element": {"La 5d": 0.62, "La 4f": 0.1, "Ni 3d": 1.13, "Rh 4d": 1.1, "Bi 6s": 0.026, "Bi 6p": 0.47}}, "ground_state": {"method": "r²SCAN+rVV10", "program": "our DFT code", "energy_above_hull_meV_per_atom": 72, "magnetic_order": "none"}, "notes_on_the_results": {"notes": ["Part of La 5d lies far down, among the s bands, which pull its lower mark down to −8.1 eV, and can pull its centre too, which comes out at −2.40 eV, so neither is given as a value.", "Within 1.5 eV of the Fermi level the density of states, per eV and atom and averaged over about 0.1 eV, is highest (2.15) at −1.45 eV. It stays above half of that from −2.28 to −1.23 eV, which reaches beyond those 1.5 eV. Within 1.5 eV of the Fermi level it is lowest (0.24) at +1.30 eV."]}, "run_times": {"this_property": ["Our DFT code, r²SCAN+rVV10 single point with density of states (8 atoms, 256 k-points, 1,372-point k-mesh for the density of states): 30 s on 16 vCPUs (AMD EPYC)."]}}